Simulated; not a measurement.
{"formula": "CrMn4Co10Si5", "space_group": "R-3m", "property": "relaxed structure and formation energy", "method": {"name": "r²SCAN", "program": "dft", "known_error": "On magnetic metals in our tests, it missed measured formation enthalpies by 0.08 eV per atom and volumes by 2% on average. Its competing phases and elements may have used any of our builds. Put on one zero, their energies agreed within 0.13 meV per atom in nine of ten, but about one magnetic run in fifty ended in another state."}, "notes": ["A learned potential took the relaxation's first steps, and DFT finished it. No distortion of lower symmetry was looked for, except any that an order of spins or orbitals brings, so the crystal may be unstable against one.", "The hull is built from a list of measured and predicted phases of these elements, in the same method. Most of those were relaxed by a learned potential and then loosely by DFT, which in a few left the potential's cell as it was.", "In our tests the cohesive energies of 22 transition metals missed by 0.4 eV per atom on average, and a compound carries its elements' errors in proportion.", "The states at the Fermi level are averaged over about 0.1 eV.", "A label such as Mn1 counts that element's sites, in the structure's order.", "Our list of phases has no other structure of this formula, so none was compared.", "The relaxed crystal is itself among the listed phases, one from the Materials Project.", "r²SCAN puts the magnetic metals Cr, Fe and Co too low in energy beside many of their compounds, so one that has been made can seem unstable, most of all where that element is among its competing phases. In our tests, the formation energies of CoSb, Co₂P, Zr₂Co, HfCo₂, FeGe, FeSi and Cr₃Si lay about 0.1 to 0.2 eV per atom above measured ones, but those of Pt's alloys with Cr or Fe (CrPt₃, FePt, FePt₃ and Fe₃Pt) lay about as far below.", "r²SCAN can give a metal moments that are too large, or that the real one lacks, and can choose the wrong order."], "structure": {"cell": {"a": 3.949, "c": 48.37}, "sites": [["Cr", "3a", 0, 0, 0], ["Mn", "6c", 0, 0, 0.2], ["Mn", "6c", 0, 0, 0.4], ["Co", "6c", 0, 0, 0.0499], ["Co", "6c", 0, 0, 0.15], ["Co", "6c", 0, 0, 0.2501], ["Co", "6c", 0, 0, 0.3499], ["Co", "6c", 0, 0, 0.4499], ["Si", "3b", 0, 0, 0.5], ["Si", "6c", 0, 0, 0.1002], ["Si", "6c", 0, 0, 0.3002]], "relaxed_in": "r²SCAN", "before_relaxation": {"source": "a calculated one from the Materials Project", "space_group": "R-3m", "cell": {"a": 3.989, "c": 48.864}, "sites": [["Cr", "3a", 0, 0, 0], ["Mn", "6c", 0, 0, 0.2], ["Mn", "6c", 0, 0, 0.4], ["Co", "6c", 0, 0, 0.05], ["Co", "6c", 0, 0, 0.15], ["Co", "6c", 0, 0, 0.25], ["Co", "6c", 0, 0, 0.35], ["Co", "6c", 0, 0, 0.45], ["Si", "3b", 0, 0, 0.5], ["Si", "6c", 0, 0, 0.1], ["Si", "6c", 0, 0, 0.3001]]}}, "values": {"formation_energy_eV_per_atom": -0.456, "energy_above_hull_meV_per_atom": 0, "cohesive_energy_eV_per_atom": 4.81, "band_gap_eV": 0.0, "states_at_fermi_level_per_eV_per_atom": 0.27, "unenhanced_sommerfeld_coefficient_mJ_per_K2_per_mol_of_atoms": 0.63, "density_g_per_cm3": 7.64, "volume_Å3_per_atom": 10.89, "magnetic_order": "ferromagnetic", "kind_of_order_is_decided_in_this_method": true, "net_moment_μB_per_formula_unit": 24.0, "dimensions_of_bonding": 3, "is_polar": false, "nearest_neighbours_Å": {"Co–Si": 2.41, "Mn–Co": 2.41, "Cr–Co": 2.42}, "neighbours": {"Cr": "8 Co at 2.42 Å and 6 Si at 2.79 Å", "Mn1 and Mn2": "8 Co at 2.41 to 2.42 Å and 6 Si at 2.79 to 2.80 Å", "Co1": "1 Cr at 2.42 Å, 3 Mn at 2.42 Å, 4 Si (3 at 2.42 and 1 at 2.43 Å) and 6 Co at 2.79 Å", "Co2, Co3 and Co5": "4 Si at 2.41 to 2.42 Å, 4 Mn at 2.41 to 2.42 Å and 6 Co at 2.79 Å", "Co4": "4 Si (1 at 2.41 and 3 at 2.42 Å), 3 Cr at 2.42 Å, 1 Mn at 2.42 Å and 6 Co at 2.79 Å", "Si1 and Si2": "8 Co at 2.41 to 2.43 Å and 6 Mn at 2.79 to 2.80 Å", "Si3": "8 Co (1 at 2.41 and 7 at 2.42 Å), 3 Cr at 2.79 Å and 3 Mn at 2.80 Å"}, "shortest_distances_of_other_pairs_Å": {"Si–Si": 3.93, "Mn–Mn": 3.95, "Cr–Cr": 3.95, "Cr–Mn": 3.95}, "lowest_mixture_of_other_formulas": [{"formula": "Co2MnSi", "space_group": "Fm-3m", "share_of_atoms": 0.8, "formation_energy_eV_per_atom": -0.49, "structure_is_from": "the Materials Project"}, {"formula": "Co2CrSi", "space_group": "Fm-3m", "share_of_atoms": 0.2, "formation_energy_eV_per_atom": -0.318, "structure_is_from": "the Materials Project"}], "energy_above_that_mixture_meV_per_atom": 0}, "notes_on_the_results": {"notes": ["The formation energy is relative to antiferromagnetic bcc Cr, antiferromagnetic δ-Mn (lower in r²SCAN than its usual form), ferromagnetic fcc Co (lower in r²SCAN than its usual form) and diamond Si."]}, "run_times": {"relaxation_and_ground_state": ["The learned potential PET-OMat, first guess at the structure, which DFT may not use (20 atoms): 9 s on 4 vCPUs (AMD EPYC).", "r²SCAN single point (20 atoms, 49 k-points, spin-polarised): 20 s on 4 vCPUs (Intel Xeon).", "r²SCAN single point, 59 runs (spin-polarised): from 10 s (20 atoms, 200 k-points, light settings) to 2.3 min (80 atoms, 100 k-points, light settings) on 16 vCPUs, summing to 24 min.", "r²SCAN relaxation, 3 runs (spin-polarised): from 23 s (20 atoms, 200 k-points, 5 steps) to 45 s (40 atoms, 100 k-points, 6 steps) on 16 vCPUs (AMD EPYC), summing to 98 s.", "r²SCAN single point with band energies, 2 runs (20 atoms, 1,323 k-points, spin-polarised): 62 s (bands at 19 k-points) and 72 s (bands at 148 k-points) on 16 vCPUs (Intel Xeon).", "Together these used 7.6 vCPU-hours."]}}